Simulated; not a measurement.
{"formula": "InHCl", "space_group": "I4/mmm", "property": "relaxed structure and formation energy", "method": {"name": "r²SCAN+rVV10", "program": "dft", "known_error": "On layered crystals in our tests, it missed measured formation enthalpies by 0.08 eV per atom and volumes by 1.9% on average. Its competing phases and elements may have used any of our builds. Put on one zero, their energies agreed within 0.13 meV per atom in nine of ten, but about one magnetic run in fifty ended in another state."}, "notes": ["The hull is built from a list of measured and predicted phases of these elements, in the same method. Most of those were relaxed by a learned potential and then loosely by DFT, which in a few left the potential's cell as it was.", "The formation energy leaves out zero-point energy, which matters with so much hydrogen.", "The formation energy is relative to fcc In, H₂ molecules and Cl₂ molecules.", "The gap in r²SCAN+rVV10 is typically 20 to 30% too narrow, by our tests."], "structure": {"cell": {"a": 4.221, "c": 16.441}, "sites": [["In", "4e", 0, 0, 0.139], ["H", "4e", 0, 0, 0.4773], ["Cl", "4e", 0, 0, 0.3099]], "relaxed_in": "r²SCAN+rVV10", "before_relaxation": {"source": "a calculated one from the Alexandria database", "space_group": "P-1", "cell": {"a": 4.4, "b": 4.411, "c": 8.99, "alpha": 76.51, "beta": 81.9, "gamma": 89.93}, "sites": [["In", "2i", 0.191, 0.1551, 0.2004], ["H", "2i", 0.4689, 0.4774, 0.5425], ["Cl", "2i", 0.2856, 0.3115, 0.8697]]}}, "values": {"formation_energy_eV_per_atom": -0.639, "energy_above_hull_meV_per_atom": 36, "cohesive_energy_eV_per_atom": 2.74, "band_gap_eV": 3.04, "gap_is_direct": false, "least_direct_gap_eV": 3.1, "density_g_per_cm3": 3.43, "volume_Å3_per_atom": 24.41, "magnetic_order": "none", "dimensions_of_bonding": 2, "is_polar": false, "nearest_neighbours_Å": {"H–H": 0.75, "H–Cl": 2.75, "In–Cl": 2.81}, "neighbours": {"In": "5 Cl (1 at 2.81 and 4 at 3.10 Å)", "H": "1 H at 0.75 Å", "Cl": "1 H at 2.75 Å and 5 In (1 at 2.81 and 4 at 3.10 Å)"}, "lowest_mixture_of_other_formulas": [{"formula": "In7Cl9", "space_group": "Pa-3", "share_of_atoms": 0.593, "formation_energy_eV_per_atom": -1.137, "structure_is_from": "the Materials Project"}, {"formula": "H2", "space_group": "I4/mmm", "share_of_atoms": 0.333, "formation_energy_eV_per_atom": -0.004, "structure_is_from": "the Materials Project"}, {"formula": "In", "share_of_atoms": 0.074}], "energy_above_that_mixture_meV_per_atom": 36}, "notes_on_the_results": {"notes": ["DFT reaches this structure both by itself and after a learned potential has taken the relaxation's first steps. No distortion of lower symmetry was looked for, except any that an order of spins or orbitals brings, so the crystal may be unstable against one.", "The crystal's relaxation began in space group P-1 with 6 atoms in the primitive cell, and ended within 0.03 Å of the higher symmetry of space group I4/mmm.", "Through its 5 Cl, In shares edges with 8 In, and corners with 4 In (In–Cl–In 149°).", "The strongest bonds, judged by their lengths, form layers and separate H₂ groups, and the shortest contact between those is H–Cl at 2.75 Å.", "No other structure of this formula was found to lie lower.", "No moments survive from a start with parallel spins.", "The band gap is indirect, from the zone-boundary point k = (0.5, 0, 0.5) to a point near k = (0.41, 0, 0). At their nearest, the two edges' k-points lie 0.23 Å⁻¹ apart. The least direct gap lies at a point near k = (0.45, 0, 0.5). Here k is in the reciprocal axes of the conventional cell."]}, "run_times": {"relaxation_and_ground_state": ["The learned potential PET-MAD, first guess at the structure, which DFT may not use (6 atoms): 12 s on 4 vCPUs (AMD EPYC).", "r²SCAN+rVV10 single point, 2 runs (6 atoms, spin-polarised): 9 s (60 k-points) and 10 s (72 k-points) on 4 vCPUs.", "r²SCAN+rVV10 relaxation, 2 runs (6 atoms): 9 s (280 k-points, 2 steps) and 13 s (72 k-points, 9 steps) on 16 vCPUs (Intel Xeon).", "r²SCAN+rVV10 relaxation, 2 runs (6 atoms): 8 s (48 k-points, 2 steps) and 10 s (40 k-points, 7 steps) on 4 vCPUs (Intel Xeon).", "r²SCAN+rVV10 single point with band energies (6 atoms, 72 k-points, bands at 198 k-points): 8 s on 16 vCPUs (Intel Xeon).", "r²SCAN+rVV10 single point with band energies, 3 runs (6 atoms, 72 k-points): from 9 s (bands at 76 k-points) to 13 s (bands at 75 k-points) on 4 vCPUs (Intel Xeon), summing to 31 s.", "Together these used 13 vCPU-minutes."]}}